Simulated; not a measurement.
{"capacitor": "A film of monoclinic (P2₁/c) HfO₂ (001), 8 cation planes thick, at the polar bulk's lattice, between O-ended IrO₂(100) electrodes", "model": "It's a periodic stack at 0 K, which starts as one domain with abrupt, coherent interfaces, though the search may move their outermost anions. One slab of the electrode joins the film's top to the next image's bottom, which shorts the capacitor. The cell's area is 78.5 Å², each plane has 6 of the film's cations, and the electrodes are strained onto it. Below, the bulk is a crystal that is held at the film's lattice in the plane, and relaxed across it. Unless a change is named, the film starts stoichiometric, with each face ending in half of a plane of O, one for each outermost cation. Its twofold axis lies in the plane, along the polar bulk's long axis, and is listed first. Polarisation is counted from the cubic fluorite's, with every O kept between its two planes of cations.", "method": "Plane-wave PAW DFT in VASP 6.6.1 at 520 eV, with 2 irreducible k-points, Gaussian smearing of 0.15 eV and no spin. For each face the learned potential PET-MAD proposed structures, from a basin-hopping search of the registry and the outermost atoms' places, at one orientation of the electrode. Where it found several low ones, they were ranked by three DFT steps each, in a film of 6 cation planes whose middle was held as in the bulk. The whole stack's atoms and its third cell vector were then relaxed in r²SCAN+rVV10, with PET-MAD proposing the steps. Every other method is a single point on that structure. A barrier is the distance from the Fermi level to the film's band edge, extrapolated to its outermost cations along the straight line of the electrostatic potential at its middle's atoms, whose slope is the field. In a polar (001) fluorite that line is fitted with a tail from each face, which falls to 31% a plane, so its field is the one that the middle would have without the faces' distortions. r²SCAN+rVV10's edges are those of a crystal that repeats the film's middle, on a Γ-centred mesh and without spin–orbit coupling. Each other method's edges are those, moved by its difference from r²SCAN+rVV10 in the bulk. r²SCAN+rVV10, PBEsol, LDA and RPBE, whose gaps are too small, are each self-consistent in the whole stack, as is TASK, whose gap is wider. The values with HSE06's edges keep r²SCAN+rVV10's potential and Fermi level in the stack. The polarisation is the Berry phase of the crystal that repeats the middle, and the displacement field adds the electrons' response to the film's field, by PBEsol's optical permittivity. A layer's offset is null where it lacks a fifth or more of the bulk's anions. A contact is a pair within 1.2 times the sum of its covalent radii, and isn't a bond where anions lie between two metals.", "known_errors": "These ideal interfaces miss our marks against measured ones, which are rough, oxidised and full of defects. Our 52 barriers with HSE06's edges are a mean of 0.6 eV (28%) off, counting three that we couldn't calculate as wholly wrong, and their changes between electrodes 0.47 eV (94%), with 71% of signs right. In GaN the Fermi level always came out too near the valence band, by up to 1.2 eV. In our own tests, HSE06 in the whole stack differed from its edges alone by a mean of 0.15 eV, and by up to 0.7 (25%). An electrode twice as thick moved two stacks' barriers by up to 0.07 eV (3%), and Quantum ESPRESSO matched VASP's PBEsol barriers to a mean of 0.01 eV (under 1%). These energies have no measured values to be checked against. Faces of nearly the same energy can have very different barriers, and the search can miss a lower one. Between HfO₂, Hf₀.₅Zr₀.₅O₂ and ZrO₂ on one electrode, beyond the usual shift between those films, 30% of the barriers differed by over 0.25 eV (14% of their mean), and the worst by 2.5 eV, which can reverse the change on switching. So such a difference may come from the face that was found, and not from the film or electrode.", "numerical_checks": "The relaxation took 5 DFT points, and left a largest force of 0.037 eV/Å. A single point with spin, repeated with a tighter tolerance as it hadn't settled, ended with moments of up to 0.42 µB, on Ir, and an energy 0.069 eV a cell lower. A finer k-mesh moves PBEsol's barriers by up to 0.002 eV (0.1% of its gap), and the voltage across the film from -0.277 to -0.278 V (by 0%). Spin moves r²SCAN+rVV10's barriers by up to 0.010 eV (0.2% of its gap), and the voltage across the film from -0.284 to -0.287 V (by 1%).", "doubts": ["The electrode is strained by up to 5.1%."], "the_film's_bulk": {"lattice": "held at the film's in the plane", "atoms_in_its_cell": 12, "that_cell's_r²SCAN+rVV10_edges_A": [5.221, 5.012, 5.23], "angles_deg": [98.7, 90.0, 90.0], "gaps_eV": {"r²SCAN+rVV10": 4.65, "PBEsol": 4.08, "LDA": 4.0, "RPBE": 4.26, "TASK": 5.51, "HSE06": 5.78}, "the_polar_phase's_r²SCAN+rVV10_polarisation_across_the_film_uC_per_cm2": 54.8, "its_PBEsol_optical_permittivity": 5.0}, "the_electrodes": {"crystal": "rutile IrO₂", "face": "O-ended IrO₂(100)", "r²SCAN+rVV10_bulk_a_b_c_A": [4.493, 4.493, 3.176], "principal_strains_to_fit_the_film_percent": [-3.4, -5.1], "atomic_planes": 15, "atoms_in_its_first_plane": {"O": 6}}, "against_the_polar_film": {"about": "Both capacitors have the same atoms and the polar bulk's lattice in the plane, and each has its own lowest interfaces.", "this_film": "It stays monoclinic.", "the_polar_film": "It stays polar, with 64% of the bulk's polarisation across its middle, though at a face it became distorted.", "energy_over_the_polar_capacitor_meV_per_formula_unit": {"r²SCAN+rVV10": 0.0, "PBEsol": -10.0, "LDA": 3.0, "RPBE": -38.0, "the_methods_agree_in_sign": "too close to tell", "PBEsol_on_a_finer_k-mesh": -9.0, "r²SCAN+rVV10_with_spin": 1.0}, "the_same_for_the_bulk_crystals_in_that_plane_meV_per_formula_unit": {"r²SCAN+rVV10": -40.0, "PBEsol": -53.0, "LDA": -45.0, "RPBE": -77.0}, "what_the_two_interfaces_and_the_field_add_to_that_difference_J_per_m2": {"r²SCAN+rVV10": 0.39, "PBEsol": 0.42, "LDA": 0.47, "RPBE": 0.38}}, "the_film": {"outcome": "It stays monoclinic.", "between_the_outermost_cation_planes_A": 18.04, "barriers_at_the_bottom_and_top_eV": {"HSE06's edges on r²SCAN+rVV10's line-up": {"for_electrons": [3.26, 2.97], "for_holes": [2.49, 2.77]}, "r²SCAN+rVV10": {"for_electrons": [2.86, 2.58], "for_holes": [1.76, 2.04]}, "PBEsol": {"for_electrons": [2.39, 2.11], "for_holes": [1.65, 1.93]}, "LDA": {"for_electrons": [2.31, 2.04], "for_holes": [1.65, 1.92]}, "RPBE": {"for_electrons": [2.56, 2.28], "for_holes": [1.67, 1.94]}, "TASK": {"for_electrons": [3.52, 3.21], "for_holes": [1.96, 2.26]}, "PBEsol_on_a_finer_k-mesh": {"for_electrons": [2.39, 2.11], "for_holes": [1.65, 1.93]}, "r²SCAN+rVV10_with_spin": {"for_electrons": [2.85, 2.57], "for_holes": [1.77, 2.05]}}, "upward_field_in_the_film_MV_per_cm": {"r²SCAN+rVV10": -1.6, "PBEsol": -1.5, "LDA": -1.5, "RPBE": -1.5, "TASK": -1.7}, "r²SCAN+rVV10_in_the_middle": {"upward_polarisation_of_its_structure_at_no_field_uC_per_cm2": -1.3, "upward_displacement_field_uC_per_cm2": -2.0, "strain_across_the_film_percent": 0.4}, "r²SCAN+rVV10_cation_planes_from_the_bottom": {"height_A": [0.0, 2.52, 5.11, 7.7, 10.3, 12.89, 15.48, 18.04], "cations'_offset_above_their_layer's_anions_A": [null, -0.01, -0.01, -0.01, -0.01, -0.01, -0.04, null], "that_offset_in_the_bulk_A": [0.0, 0.0, 0.0, 0.0, 0.0, 0.0, 0.0, 0.0], "states_at_the_Fermi_level_per_eV_and_cation": [0.047, 0.0023, 0.00021, 1.8e-05, 1.5e-05, 0.00018, 0.0018, 0.05], "cations'_mean_Bader_charge_e": [2.62, 2.64, 2.64, 2.64, 2.64, 2.64, 2.64, 2.62]}, "r²SCAN+rVV10_interfaces": {"bottom": {"outermost_cations_to_the_electrode's_first_plane_A": 1.81, "that_plane's_buckling_A": 0.58, "outermost_non-metals'_heights_beyond_those_cations_A": {"O": [-0.59, 0.68, 0.94, 1.1, 1.11, 1.21]}, "contacts_from_the_film_to_the_electrode": [{"pair": "O–Ir", "per_nm2": 6.4, "shortest_and_mean_A": [1.94, 2.0]}, {"pair": "Hf–O", "per_nm2": 10.2, "shortest_and_mean_A": [2.1, 2.28]}, {"pair": "Hf–Ir", "per_nm2": 14.0, "shortest_and_mean_A": [2.76, 3.34]}], "the_film_is_reconstructed_here": "Its atoms under the outermost cations lie up to 0.6 Å from the bulk's sites.", "Bader_charge_of_the_electrode's_nearer_half_e_per_nm2": -1.38, "outermost_non-metals'_mean_Bader_charges_e": {"O": -1.15}, "search": "PET-MAD relaxed 192 structures, and DFT tried 4. In J/m² over the chosen one they had 0.01, 0.01, 0.00, 0.28 in r²SCAN+rVV10, roughly, and -0.01, 0.00, 0.00, 0.25 on PET-MAD."}, "top": {"outermost_cations_to_the_electrode's_first_plane_A": 1.79, "that_plane's_buckling_A": 0.52, "outermost_non-metals'_heights_beyond_those_cations_A": {"O": [-0.58, 0.64, 0.91, 1.04, 1.07, 1.17]}, "contacts_from_the_film_to_the_electrode": [{"pair": "O–Ir", "per_nm2": 7.6, "shortest_and_mean_A": [1.94, 2.04]}, {"pair": "Hf–O", "per_nm2": 10.2, "shortest_and_mean_A": [2.07, 2.27]}, {"pair": "Hf–Ir", "per_nm2": 14.0, "shortest_and_mean_A": [2.76, 3.29]}], "the_film_is_reconstructed_here": "Its atoms under the outermost cations lie up to 1.0 Å from the bulk's sites.", "Bader_charge_of_the_electrode's_nearer_half_e_per_nm2": -1.2, "outermost_non-metals'_mean_Bader_charges_e": {"O": -1.15}, "search": "PET-MAD relaxed 192 structures, and DFT tried 4. In J/m² over the chosen one they had 0.00, 0.00, 0.16, 0.29 in r²SCAN+rVV10, roughly, and -0.00, 0.00, 0.11, 0.27 on PET-MAD."}}, "r²SCAN+rVV10_structure": {"formula": "O156Hf48Ir30", "cell_A": [[5.221, 0.0, 0.0], [0.0, 15.035, 0.0], [-2.037, -3.952, 32.918]], "only_these_atoms_are_printed": "those from 0.7 Å inside the outermost cations' planes to 3.7 Å outside", "atoms_x_y_z_A": "O 2.69 14.97 -3.63; O 0.87 2.42 -3.58; O 4.32 4.82 -3.55; O 4.46 12.50 -3.54; O 0.96 9.92 -3.53; O 2.68 7.37 -3.44; Ir 1.02 0.62 -2.86; Ir 4.39 3.02 -2.71; Ir 2.84 13.22 -2.69; Ir 2.74 5.54 -2.67; Ir 4.63 10.74 -2.67; Ir 1.06 8.15 -2.62; O 1.10 13.89 -2.01; O 2.65 3.65 -1.99; O 4.50 1.16 -1.96; O 2.98 11.42 -1.77; O 4.69 8.99 -1.71; O 1.34 6.47 -1.44; O 3.84 6.17 -1.21; O 1.72 1.21 -1.11; O 0.43 11.31 -1.10; O 3.78 13.72 -0.94; O 4.70 3.43 -0.68; Hf 0.12 0.01 -0.31; Hf 0.17 5.27 -0.17; Hf 2.86 2.52 -0.09; Hf 2.67 12.29 0.12; Hf 0.16 9.75 0.15; O 2.05 9.03 0.21; Hf 2.87 7.21 0.30; O 1.76 4.08 0.43; O 4.76 7.86 0.59; O 1.40 13.78 0.59; O 3.80 6.10 17.40; O 0.42 11.97 17.46; O 3.44 0.72 17.58; Hf 2.33 12.59 17.81; Hf 2.48 7.54 17.90; Hf 5.03 10.10 17.92; Hf 2.33 2.28 18.10; Hf 5.03 14.58 18.17; Hf 5.06 4.80 18.32; O 3.26 10.97 18.60; O 0.50 1.38 18.68; O 1.44 6.09 18.95; O 4.91 8.47 19.08; O 3.49 3.60 19.11; O 1.39 13.71 19.20; O 3.92 13.44 19.49; O 0.59 10.84 19.73; O 2.29 8.40 19.79; O 0.71 3.63 19.95; O 2.56 1.16 20.00; O 4.13 5.93 20.01; Ir 4.13 11.66 20.53; Ir 0.63 9.10 20.67; Ir 2.48 14.30 20.69; Ir 2.39 6.60 20.70; Ir 0.82 1.77 20.71; Ir 4.20 4.17 20.86; O 2.53 12.45 21.41; O 4.26 9.90 21.47; O 0.77 7.33 21.54; O 0.88 15.00 21.56; O 4.34 2.37 21.59; O 2.53 4.85 21.63"}}, "run_times": ["r²SCAN+rVV10 relaxation of the film's bulk crystal in VASP, 2 runs (12 atoms): 678 to 857 s each on 32 vCPUs (AMD EPYC).", "r²SCAN+rVV10, PBEsol, LDA, RPBE, TASK band edges of the film's bulk crystal in VASP, 2 runs (12 atoms): 100 to 106 s each on 32 vCPUs (AMD EPYC).", "HSE06 band edges of the film's bulk crystal in VASP, 2 runs (12 atoms): 1,671 to 2,133 s each on 32 vCPUs (AMD EPYC).", "r²SCAN+rVV10 Berry phases and PBEsol optical permittivity of the film's bulk crystal in VASP (12 atoms): 1,045 s on 32 vCPUs (AMD EPYC).", "r²SCAN+rVV10 relaxation of an electrode's bulk crystal in VASP (6 atoms): 997 s on 16 vCPUs (AMD EPYC).", "search for an interface's structure with the learned potential PET-MAD, 4 runs (162 atoms): 819 to 1,058 s each on 32 vCPUs (AMD EPYC).", "first relaxation of a capacitor with the learned potential PET-MAD, 16 runs (198 to 234 atoms): 15 to 47 s each on 8 vCPUs (AMD EPYC, Intel Xeon).", "r²SCAN+rVV10 relaxation of a capacitor in VASP, with steps from PET-MAD, 17 runs (198 to 234 atoms): 1,689 to 7,879 s each on 32 vCPUs (AMD EPYC, Intel Xeon).", "r²SCAN+rVV10 single point of a capacitor in VASP, with Bader charges by critic2, 2 runs (234 atoms): 1,864 to 2,223 s each on 32 vCPUs (AMD EPYC, Intel Xeon).", "PBEsol, LDA, RPBE single points of a capacitor in VASP, 2 runs (234 atoms): 1,783 to 1,908 s each on 32 vCPUs (AMD EPYC, Intel Xeon).", "PBEsol single point of a capacitor in VASP, 2 runs (234 atoms): 1,824 to 2,821 s each on 32 vCPUs (AMD EPYC).", "r²SCAN+rVV10 single point of a capacitor with spin in VASP, 2 runs (234 atoms): 3,222 to 3,415 s each on 32 vCPUs (Intel Xeon).", "tighter r²SCAN+rVV10 single point of a capacitor with spin in VASP (234 atoms): 9,554 s on 32 vCPUs (AMD EPYC).", "TASK single point of a capacitor in VASP, 2 runs (234 atoms): 2,019 to 2,048 s each on 32 vCPUs (AMD EPYC).", "r²SCAN+rVV10 band edges and Berry phase of a crystal that repeats the film's middle in VASP, 2 runs (12 atoms): 70 to 105 s each on 32 vCPUs (AMD EPYC)."]}